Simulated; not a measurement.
{"formula": "BaCuTeF", "space_group": "P4/nmm", "property": "the band gap in the modified Becke–Johnson potential, a semilocal stand-in for a hybrid", "method": {"name": "the mBJ potential, starting from the crystal as relaxed in r²SCAN", "program": "VASP 6.6.1", "run_in": "mBJ", "in_general": "Tran and Blaha's potential (2009) is made for gaps. It is self-consistent on the ground state's structure and magnetic order, without spin–orbit coupling. In our tests against measured gaps, it erred by 0.2 eV without bias for 29 common s–p semiconductors, where r²SCAN was 0.55 too low. mBJ averaged 0.7 too low for wide-gap insulators, 0.4 for empty d shells and 1.3 for copper(I). Open d shells can be far off. VASP gives the potential and its levels, and our own scripts find the band edges.", "caveats": ["The authors of mBJ fitted its two parameters to the measured band gaps of 23 solids, and this crystal may have been among them."]}, "values": {"band_gap_in_mBJ_in_eV": 1.69, "excess_of_the_least_direct_gap_over_the_band_gap_in_mBJ_in_eV": 0}, "structure": {"origin_choice": 2, "cell": {"a": 4.422, "c": 9.415}, "sites": [["Ba", "2c", 0.25, 0.25, 0.3433], ["Cu", "2a", 0.75, 0.25, 0], ["Te", "2c", 0.25, 0.25, 0.8401], ["F", "2b", 0.75, 0.25, 0.5]], "relaxed_in": "r²SCAN", "starting_structure": "a calculated one from the Materials Project"}, "notes_on_the_results": {"notes": ["Band gap in mBJ, by VASP, on the structure that r²SCAN gave: 1.69 eV, direct, at Γ.", "The potential's strength c, which follows from the cell's mean of |∇ρ|/ρ, is 1.28. Becke and Johnson's own potential has c = 1.", "Band gap in r²SCAN itself, by our DFT code in the ground state: 1.23 eV, direct, at Γ."]}, "run_times": {"this_calculation": ["VASP, mBJ ground state and band-edge search (8 atoms, 75 k-points): 1.7 min on 16 vCPUs (Intel Xeon)."]}}